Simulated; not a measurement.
{"material": "amorphous SiO₂/largely crystalline HfO₂ with an oxide layer of 50% Al and 50% Mg, at 3.6×10¹⁴ cations/cm²", "family": "thinner and thicker dipole layers between amorphous silica and largely crystalline hafnia", "design": {"dopant": "Mg", "codopant": "Al", "share": 50, "cations": 4}, "added_cations_1e14_per_cm2": {"Al": 1.81, "Mg": 1.81}, "method": "Learned potentials made this structure. NEP89 quenched the two films, and PET-MAD relaxed them, and then, with every mass set to 25 u, melted the middle of the stack at 5000 K, held it at 3200 K for 4.5 ps, cooled it to 1400 K in 9 ps and then to 100 K, and relaxed it. r²SCAN at 500 eV (PAW, Γ point, dipole correction) then relaxed it for up to 12 steps, towards 0.12 eV/Å. Atoms tagged 0 stayed where the potentials put them, and those tagged 2 moved as one body. The undoped stacks' and crystalline oxides' values were calculated beforehand in the DFT code, with the same PAW files. A threshold shift is the vacuum step of a blank, which is the same stack with a layer of HfO₂, less this stack's. The blank's layer has as many cations as this one. What HSE06 adds to the blank is taken from a blank with eight. No cell was tested for whether bonds still join the silica to the hafnia.", "check_against_measurements": "At this dose the method failed its check. With La, Al and Y, mean shifts from the blank were 0.165 V off, where predicting no shift gives 0.166, though the three came out in the measured order. From the stack with no layer, which wasn't the check's zero, they were 0.05 V off. The measured values were interpolated or scaled from other doses, and the other elements and quantities are unchecked at this one. Measured with Al alone, in other stacks: +40 mV for each 10¹⁴/cm² (Suarez-Segovia et al., IEEE Electron Device Letters), and +0.12 V for 0.56 nm of its oxide (Zheng et al., IEEE Transactions on Electron Devices, 2022). Measured with Mg alone, in other stacks: −0.2 V (Ritzenthaler et al., ICICDT 2015) and −0.5 V (Sato et al., VLSI Symposium 2008), both at unknown doses.", "limits": "There is no silicon channel, gate metal or fixed charge, and the layer was put at the interface by hand. The potentials have no explicit long-range electrostatics. PET-MAD's energies favour large dipoles more than r²SCAN's do, so it probably exaggerates differences between layers. The slab's free faces can set its gap. The melt's height is fixed by an assumed volume for each oxide, which the added thickness mostly repeats.", "note": "This is one small glass. Its step scatters from glass to glass by 0.6 to 1.2 V, depending on the layer, so only the mean of many is a prediction. A state's shares are as the DFT code divides it among the atoms, and another division would give other shares.", "zero_of_the_shifts": "The blank only adds HfO₂ to HfO₂, which should shift nothing, yet its vacuum step lies 0.21 ± 0.05 V from that of the stack with no layer, for an unknown cause. So the zero of these shifts is unsure by about that much, and those from the blank were mostly more negative than the measured ones. This layer's mean shift is negative from the blank and positive from the stack with no layer, so the calculation doesn't show which way it moves a threshold.", "threshold_shift_of_all_cells_V": {"mean": -0.054, "standard_error": 0.075, "cells": 126, "mean_from_the_stack_with_no_layer": 0.156}, "r2SCAN": {"vacuum_step_hafnia_less_silica_eV": -0.714, "slab_gap_eV": 4.181, "highest_filled_state_shares": {"Si": 0.0, "O": 0.95, "Hf": 0.05, "Mg": 0.0, "Al": 0.0}, "lowest_empty_state_shares": {"Si": 0.02, "O": 0.43, "Hf": 0.55, "Mg": 0.0, "Al": 0.0}, "threshold_shift_V": -0.438, "largest_force_left_eV_per_angstrom": 0.101, "dopants": {"Al": {"effective_coordination_number": 3.88, "oxygen_bond_angstrom": 1.761, "share_of_its_oxygens_on_Si": 0.38, "share_of_its_oxygens_on_Hf": 0.75}, "Mg": {"effective_coordination_number": 4.25, "oxygen_bond_angstrom": 2.007, "share_of_its_oxygens_on_Si": 0.56, "share_of_its_oxygens_on_Hf": 0.89}}, "Si_O_Si_bridges": 43, "oxygens_on_one_Si": 10, "O_O_bonds": 0}, "structure_from_the_learned_potentials": {"cell_angstrom": [10.5, 10.5, 28.0], "elements": "Si O O O O Si O Si O O O O O O O O Si O O O O Si Si O Si Si Si Si O O O O O O O O O Si O O O Si Si O O O Si O Si Si Si Si O O Si O O O O O O O Si Si O O Si Si O Si O O Hf O O O Hf O O Hf O Hf Hf Hf O O O Hf Hf Hf O O O O O O O O O O O Hf O Hf Hf O O O Hf Hf O Hf O Hf O O O O O Hf Hf O O O O O Hf O O O O Hf Hf O Hf O O O O O O O Hf Hf Mg O Mg Al O O Al O O", "tags": "111110011001101000000000011101110111111111001001100110110110101100000001212111111121211212121212122122221121111111212222212221112212211122221222111111111", "positions_angstrom": [[1.698, 9.146, 11.464], [6.616, 2.93, 13.631], [0.1, 10.032, 14.58], [2.659, 7.898, 11.171], [4.134, 10.472, 10.774], [8.188, 0.898, 7.123], [1.486, 5.811, 5.474], [5.008, 0.499, 12.052], [2.342, 5.536, 12.458], [5.612, 6.841, 7.471], [10.018, 4.666, 8.734], [8.985, 2.526, 11.96], [1.738, 3.924, 14.414], [2.063, 1.444, 8.094], [8.745, 9.083, 10.607], [3.98, 1.221, 6.146], [5.26, 0.381, 6.716], [0.76, 6.857, 7.79], [5.217, 0.581, 8.317], [10.128, 4.132, 6.227], [8.543, 2.496, 7.45], [6.962, 6.324, 8.269], [1.515, 7.2, 6.384], [6.756, 0.891, 6.311], [4.861, 9.972, 9.425], [2.697, 6.292, 11.073], [0.025, 2.146, 11.488], [1.21, 0.321, 13.624], [9.312, 0.175, 6.149], [5.608, 1.924, 11.513], [8.896, 4.471, 13.51], [4.187, 5.918, 10.6], [3.102, 7.544, 6.597], [0.291, 8.489, 11.95], [6.063, 9.938, 12.648], [4.203, 0.832, 13.409], [6.263, 9.41, 9.984], [2.275, 3.962, 12.909], [1.559, 10.161, 10.21], [0.07, 1.719, 9.891], [6.563, 5.644, 9.657], [5.408, 3.224, 12.454], [1.259, 4.335, 6.188], [4.125, 8.691, 8.732], [1.59, 5.76, 10.029], [7.865, 5.227, 7.404], [2.407, 1.551, 6.464], [8.574, 9.514, 18.924], [8.965, 6.041, 13.506], [0.943, 5.465, 8.611], [9.067, 4.085, 7.483], [7.716, 9.155, 9.382], [8.422, 8.746, 13.234], [0.387, 9.993, 8.013], [9.22, 8.251, 11.871], [8.698, 2.193, 14.734], [1.448, 0.438, 5.768], [0.306, 0.844, 12.39], [6.044, 4.551, 11.854], [7.754, 7.709, 8.702], [1.212, 3.214, 11.864], [8.077, 10.421, 8.468], [8.327, 2.968, 13.396], [5.75, 5.91, 11.03], [0.643, 8.482, 5.831], [5.111, 9.277, 6.392], [0.287, 9.986, 6.39], [4.492, 8.036, 7.275], [2.027, 2.975, 5.73], [0.948, 0.635, 9.015], [1.867, 4.512, 7.691], [3.845, 3.449, 12.814], [8.464, 9.648, 20.987], [6.955, 4.233, 16.429], [4.583, 9.642, 22.473], [7.891, 6.647, 14.596], [2.045, 9.46, 17.265], [6.651, 0.292, 15.49], [0.552, 2.988, 17.471], [4.934, 10.113, 14.808], [3.829, 10.374, 16.49], [4.673, 7.776, 18.394], [0.629, 0.887, 22.084], [9.653, 8.344, 15.05], [7.349, 0.9, 20.704], [8.601, 6.19, 18.683], [6.052, 6.827, 17.46], [5.881, 0.894, 22.098], [9.907, 7.939, 18.382], [3.221, 6.133, 20.993], [1.68, 1.471, 14.62], [1.774, 9.635, 22.512], [4.493, 2.529, 15.838], [4.584, 6.136, 22.475], [3.568, 6.144, 18.975], [1.776, 6.132, 22.512], [1.369, 0.849, 16.98], [7.029, 6.148, 22.526], [1.779, 2.633, 22.511], [0.747, 6.242, 18.508], [4.634, 4.392, 20.51], [0.632, 7.885, 22.089], [4.63, 0.89, 20.512], [0.631, 4.385, 22.088], [7.629, 6.038, 16.634], [0.515, 8.169, 16.541], [4.586, 2.644, 22.467], [8.431, 8.296, 16.66], [6.444, 2.453, 15.874], [10.366, 1.184, 18.433], [0.628, 9.596, 18.688], [4.59, 0.793, 18.332], [9.59, 5.242, 16.504], [9.986, 4.497, 18.344], [9.876, 0.899, 20.5], [3.292, 2.295, 18.332], [9.881, 7.893, 20.505], [4.634, 7.884, 20.515], [9.834, 9.648, 22.458], [5.88, 4.395, 22.1], [8.467, 6.148, 20.993], [3.067, 7.65, 17.069], [7.352, 7.896, 20.707], [7.029, 2.646, 22.52], [7.026, 9.646, 22.517], [5.825, 9.513, 18.29], [2.509, 2.736, 16.4], [6.405, 1.49, 17.711], [2.103, 0.885, 20.696], [9.835, 6.143, 22.466], [9.0, 2.726, 18.902], [8.465, 2.649, 20.989], [3.22, 9.636, 20.994], [3.342, 9.636, 18.879], [7.461, 10.135, 17.356], [2.259, 4.773, 16.687], [9.878, 4.396, 20.504], [2.107, 7.883, 20.703], [7.351, 4.402, 20.709], [2.103, 4.384, 20.698], [9.157, 0.695, 16.972], [9.837, 2.644, 22.46], [5.882, 7.892, 22.102], [3.219, 2.636, 20.99], [10.274, 1.374, 15.533], [6.201, 7.157, 11.913], [0.745, 5.24, 15.39], [6.556, 8.31, 13.149], [8.947, 6.632, 11.983], [2.223, 9.785, 12.894], [2.359, 6.122, 17.756], [5.528, 8.294, 14.569], [10.363, 6.621, 14.197]]}, "structure_after_r2SCAN": {"cell_angstrom": [10.5, 10.5, 28.0], "elements": "Si O O O O Si O Si O O O O O O O O Si O O O O Si Si O Si Si Si Si O O O O O O O O O Si O O O Si Si O O O Si O Si Si Si Si O O Si O O O O O O O Si Si O O Si Si O Si O O Hf O O O Hf O O Hf O Hf Hf Hf O O O Hf Hf Hf O O O O O O O O O O O Hf O Hf Hf O O O Hf Hf O Hf O Hf O O O O O Hf Hf O O O O O Hf O O O O Hf Hf O Hf O O O O O O O Hf Hf Mg O Mg Al O O Al O O", "tags": "111110011001101000000000011101110111111111001001100110110110101100000001212111111121211212121212122122221121111111212222212221112212211122221222111111111", "positions_angstrom": [[1.718, 9.15, 11.443], [6.649, 2.947, 13.612], [0.136, 10.03, 14.541], [2.678, 7.904, 11.141], [4.167, 10.54, 10.76], [8.188, 0.898, 7.123], [1.486, 5.811, 5.474], [5.056, 0.648, 11.992], [2.316, 5.562, 12.46], [5.612, 6.841, 7.471], [10.018, 4.666, 8.734], [9.02, 2.56, 11.952], [1.75, 3.933, 14.43], [2.063, 1.444, 8.094], [8.753, 9.074, 10.6], [3.98, 1.221, 6.146], [5.26, 0.381, 6.716], [0.76, 6.857, 7.79], [5.217, 0.581, 8.317], [10.128, 4.132, 6.227], [8.543, 2.496, 7.45], [6.962, 6.324, 8.269], [1.515, 7.2, 6.384], [6.756, 0.891, 6.311], [4.861, 9.972, 9.425], [2.704, 6.298, 11.075], [0.052, 2.161, 11.485], [1.243, 0.324, 13.588], [9.312, 0.175, 6.149], [5.571, 2.101, 11.442], [8.9, 4.493, 13.528], [4.202, 5.927, 10.628], [3.102, 7.544, 6.597], [0.314, 8.49, 11.92], [6.221, 10.179, 12.536], [4.237, 0.908, 13.354], [6.263, 9.403, 9.961], [2.286, 3.99, 12.926], [1.588, 10.164, 10.188], [0.086, 1.729, 9.888], [6.56, 5.644, 9.66], [5.431, 3.339, 12.477], [1.259, 4.335, 6.188], [4.125, 8.691, 8.732], [1.61, 5.757, 10.018], [7.865, 5.227, 7.404], [2.407, 1.551, 6.464], [8.706, 9.603, 18.926], [9.034, 6.056, 13.539], [0.943, 5.465, 8.611], [9.067, 4.085, 7.483], [7.722, 9.153, 9.381], [8.441, 8.777, 13.218], [0.387, 9.993, 8.013], [9.242, 8.257, 11.872], [8.731, 2.212, 14.724], [1.448, 0.438, 5.768], [0.319, 0.844, 12.366], [6.078, 4.706, 11.972], [7.754, 7.709, 8.702], [1.25, 3.213, 11.873], [8.077, 10.421, 8.468], [8.351, 2.989, 13.386], [5.772, 5.99, 11.035], [0.643, 8.482, 5.831], [5.111, 9.277, 6.392], [0.287, 9.986, 6.39], [4.492, 8.036, 7.275], [2.027, 2.975, 5.73], [0.948, 0.635, 9.015], [1.867, 4.512, 7.691], [3.871, 3.538, 12.853], [8.584, 9.709, 20.994], [7.03, 4.287, 16.432], [4.703, 9.702, 22.48], [8.05, 6.691, 14.692], [2.14, 9.514, 17.248], [6.745, 0.326, 15.494], [0.771, 3.053, 17.647], [5.0, 10.247, 14.783], [3.928, 10.409, 16.487], [4.762, 7.848, 18.398], [0.749, 0.948, 22.091], [9.717, 8.336, 15.055], [7.468, 0.96, 20.711], [8.708, 6.253, 18.689], [6.138, 6.928, 17.425], [6.0, 0.955, 22.104], [10.019, 8.006, 18.389], [3.341, 6.193, 21.0], [1.726, 1.472, 14.574], [1.894, 9.695, 22.518], [4.6, 2.522, 15.822], [4.703, 6.197, 22.482], [3.686, 6.203, 18.977], [1.895, 6.192, 22.519], [1.437, 0.902, 16.94], [7.148, 6.209, 22.532], [1.898, 2.694, 22.518], [0.869, 6.302, 18.506], [4.753, 4.453, 20.516], [0.751, 7.946, 22.095], [4.749, 0.95, 20.519], [0.75, 4.445, 22.094], [7.732, 6.067, 16.701], [0.599, 8.207, 16.524], [4.706, 2.705, 22.473], [8.528, 8.349, 16.688], [6.556, 2.492, 15.9], [10.458, 1.24, 18.441], [0.753, 9.643, 18.685], [4.71, 0.835, 18.348], [9.701, 5.235, 16.529], [10.129, 4.542, 18.38], [9.996, 0.96, 20.507], [3.415, 2.332, 18.319], [10.0, 7.954, 20.511], [4.753, 7.945, 20.522], [9.953, 9.709, 22.465], [6.0, 4.455, 22.106], [8.586, 6.209, 21.0], [3.154, 7.704, 17.075], [7.471, 7.957, 20.714], [7.149, 2.706, 22.526], [7.146, 9.706, 22.524], [5.942, 9.574, 18.318], [2.613, 2.769, 16.426], [6.513, 1.541, 17.721], [2.222, 0.945, 20.703], [9.954, 6.203, 22.473], [9.101, 2.783, 18.904], [8.584, 2.71, 20.996], [3.339, 9.696, 21.001], [3.446, 9.691, 18.873], [7.565, 10.167, 17.355], [2.39, 4.821, 16.678], [9.998, 4.457, 20.51], [2.226, 7.944, 20.71], [7.471, 4.462, 20.716], [2.222, 4.445, 20.705], [9.237, 0.783, 16.979], [9.956, 2.705, 22.467], [6.002, 7.952, 22.109], [3.339, 2.697, 20.996], [10.326, 1.36, 15.485], [6.234, 7.304, 11.808], [0.848, 5.302, 15.414], [6.572, 8.519, 12.994], [8.975, 6.641, 12.014], [2.256, 9.792, 12.86], [2.478, 6.166, 17.757], [5.531, 8.445, 14.394], [10.46, 6.63, 14.177]]}, "run_times": ["melt and quench of 2 cells with the learned potential PET-MAD, 64 runs (153 atoms): 1,910 to 5,342 s each on 4 vCPUs (AMD EPYC, Intel Xeon).", "r²SCAN relaxation, 128 runs (153 atoms): 105 to 599 s each on 16 vCPUs (AMD EPYC, Intel Xeon).", "HSE06 single point, 3 runs (153 atoms): 315 to 392 s each on 16 vCPUs (AMD EPYC)."]}